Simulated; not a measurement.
{"material": "amorphous Si₈₈Al₇Ca₅ oxynitride with 51% N", "family": "silicate glasses and oxynitrides", "design": {"base": "Si", "second": "Ca", "second_percent": 5, "third": "Al", "third_percent": 7, "fourth": null, "fourth_percent": 0, "nitrogen": 51}, "nominal_atomic_percent": {"Al": 2.77, "Ca": 1.98, "N": 30.81, "O": 29.6, "Si": 34.84}, "method": "One cell of this glass, which learned potentials quenched from the melt and DFT then relaxed. One cell's values scatter about the glass's. Springs kept the hot anions from pairing. So fast a quench leaves more disorder than a real glass has, and the composition may really crystallise or unmix. VASP then calculated the cells in r²SCAN+rVV10 at one k-point, without spin. A cell counts as relaxed if no force is over 0.15 eV/Å. A learned potential proposes how the ions follow a strain or a field, and directions in which it slides are pinned. That can leave one cell's modulus a fifth too high. The moduli are Voigt's averages, an upper bound. Neighbours are counted within 1.32 times the cation's usual distance to its three nearest anions, and their means are over the cations. The mean bond length averages each kind of bond's median. The formation energy is from the elements' crystals and molecules, whose runs had their own cutoff and k-meshes, with no correction. The electrons' responses are plain r²SCAN's. The spectrum is of independent electrons on a finer mesh, with the empty bands raised by HSE06's shift. Tauc's line is fitted where α is 30,000 to 200,000 per cm, and no gap is given where it ends well below the cells' lowest transitions. The index is at 633 nm, from ε∞ in a finite field, with that spectrum's dispersion.", "check_against_measurements": {"summary": "Against measurements on dense films and bulk glasses of oxides and oxynitrides, this method's mean error, and its root-mean-square error in a change, were: density 1% low and 5% (45 cases); Young's modulus 18% low and 21% (29 cases); index 1% high and 3% (34 cases); dielectric constant κ 3% low and 37% (76 cases); Tauc gap 13% low and 23% (31 cases, and 1 with no value). Over amorphous materials of all sorts, they were 1% high and 2% for 50 bond lengths, and 1% high and 13% for 53 coordination numbers. No formation energy or thermal conductivity was compared.", "properties": {"density": {"bar": "met", "least_change_taken_as_resolved": "12%"}, "Young's modulus": {"bar": "missed, with an error in a change of 21% (23% among films), against a bar of 11% and 64% for predicting no change", "least_change_taken_as_resolved": "26%"}, "refractive index": {"bar": "missed, with an error in a change of 4.1% among films, against a bar of 3.5% and 19% for predicting no change", "least_change_taken_as_resolved": "7%"}, "dielectric constant κ": {"bar": "missed, with an error in a change of 37% (45% among films), against a bar of 15% and 90% for predicting no change", "least_change_taken_as_resolved": "57%"}, "Tauc gap": {"bar": "missed, with an error in a change of 23%, against a bar of 9% and 39% for predicting no change", "least_change_taken_as_resolved": "26%"}, "mean bond length": {"bar": "missed, with an error in a change of 2.7% among films, against a bar of 2% and 22% for predicting no change", "least_change_taken_as_resolved": "4%"}, "mean coordination number": {"bar": "missed, with an error in a change of 13% (15% among films), against a bar of 10% and 69% for predicting no change", "least_change_taken_as_resolved": "17%"}}}, "atoms_in_the_cell": {"Al": 3, "Ca": 2, "N": 31, "O": 30, "Si": 35}, "density_g_per_cm3": 2.632, "youngs_modulus_gpa": 138.597, "mean_coordination": 4.025, "mean_bond_length_angstrom": 1.747, "formation_energy_ev_per_atom": -1.922, "bulk_modulus_gpa": 90.196, "shear_modulus_gpa": 55.711, "failures": [], "structure_from_the_learned_potential": {"cubic_cell_side_angstrom": 10.92, "positions_angstrom": {"Al": [[2.3, 7.883, 9.141], [9.969, 10.784, 1.177], [4.86, 2.747, 3.473]], "Ca": [[10.832, 8.168, 2.669], [5.057, 2.194, 6.743]], "N": [[9.237, 1.209, 5.298], [0.736, 8.337, 4.886], [7.138, 0.069, 2.986], [3.239, 6.256, 8.976], [5.965, 4.085, 3.899], [3.568, 8.063, 5.542], [4.557, 1.569, 8.933], [4.405, 9.758, 3.66], [10.766, 10.268, 6.701], [1.987, 1.212, 0.258], [9.08, 4.274, 7.366], [1.519, 3.866, 1.212], [9.319, 1.53, 8.213], [10.431, 3.116, 2.968], [8.517, 3.647, 4.605], [4.691, 1.2, 4.445], [3.889, 2.623, 1.96], [0.5, 5.887, 2.86], [9.665, 0.72, 2.701], [5.464, 7.121, 4.277], [0.39, 3.453, 5.574], [8.297, 3.385, 9.898], [7.28, 5.775, 5.757], [2.832, 7.331, 2.959], [7.868, 2.99, 1.813], [6.397, 8.14, 6.802], [1.791, 8.426, 7.452], [3.011, 3.687, 10.087], [0.217, 3.049, 9.756], [3.81, 5.472, 1.02], [9.761, 1.479, 0.35]], "O": [[2.378, 10.7, 5.536], [2.571, 4.326, 7.07], [5.27, 10.619, 7.322], [4.864, 4.082, 8.334], [6.187, 9.503, 0.839], [0.253, 0.16, 9.506], [1.974, 6.785, 0.081], [2.645, 10.895, 7.991], [7.609, 5.646, 2.992], [7.049, 0.995, 0.302], [0.535, 9.903, 1.021], [1.878, 6.021, 5.34], [0.292, 5.798, 7.198], [8.612, 6.777, 7.975], [9.413, 9.619, 4.222], [2.127, 9.328, 10.093], [6.652, 10.34, 5.256], [4.664, 5.932, 6.671], [4.117, 0.017, 1.085], [2.929, 4.628, 3.428], [8.085, 10.357, 7.249], [9.092, 7.953, 5.907], [4.051, 8.241, 0.789], [7.147, 2.977, 7.028], [8.633, 9.733, 0.981], [4.585, 9.774, 9.633], [2.402, 0.597, 2.986], [10.137, 5.537, 9.555], [5.767, 3.248, 10.724], [9.921, 4.591, 0.93]], "Si": [[3.093, 4.118, 1.859], [5.776, 10.768, 3.973], [0.142, 4.438, 2.11], [4.079, 8.101, 3.901], [3.296, 0.083, 4.245], [7.602, 3.979, 3.173], [4.692, 9.644, 0.327], [7.29, 10.59, 1.275], [5.054, 7.336, 5.995], [8.38, 2.966, 8.207], [4.564, 3.043, 9.618], [8.74, 0.184, 3.938], [1.92, 7.728, 5.896], [2.942, 5.406, 10.42], [10.273, 9.027, 5.521], [10.279, 1.529, 9.661], [1.624, 2.865, 10.724], [4.198, 0.024, 8.567], [3.08, 1.147, 1.588], [3.779, 5.182, 7.779], [7.227, 2.633, 0.22], [9.866, 4.136, 10.313], [9.402, 0.437, 6.864], [10.063, 2.832, 4.676], [1.947, 5.947, 3.647], [9.795, 5.66, 7.99], [1.312, 10.577, 10.651], [6.613, 9.853, 6.784], [6.456, 5.772, 4.174], [7.853, 7.191, 6.601], [1.617, 10.125, 6.946], [3.153, 7.036, 1.3], [7.951, 4.222, 6.087], [9.465, 2.176, 1.904], [1.14, 4.672, 6.308]]}}, "structure_relaxed_by_dft": {"cubic_cell_side_angstrom": 10.91, "positions_angstrom": {"Al": [[2.284, 7.864, 9.143], [9.97, 10.772, 1.18], [4.862, 2.751, 3.474]], "Ca": [[10.814, 8.145, 2.654], [5.044, 2.203, 6.736]], "N": [[9.218, 1.202, 5.294], [0.721, 8.31, 4.873], [7.121, 0.068, 2.975], [3.247, 6.252, 8.955], [5.958, 4.098, 3.891], [3.555, 8.04, 5.537], [4.568, 1.572, 8.913], [4.387, 9.752, 3.661], [10.747, 10.254, 6.696], [2.002, 1.213, 0.245], [9.066, 4.281, 7.367], [1.52, 3.855, 1.213], [9.315, 1.533, 8.206], [10.422, 3.102, 2.978], [8.508, 3.638, 4.607], [4.68, 1.2, 4.449], [3.892, 2.621, 1.962], [0.499, 5.871, 2.863], [9.641, 0.718, 2.699], [5.469, 7.134, 4.268], [0.393, 3.439, 5.582], [8.294, 3.374, 9.898], [7.275, 5.779, 5.747], [2.812, 7.329, 2.961], [7.855, 2.984, 1.816], [6.386, 8.134, 6.804], [1.776, 8.418, 7.452], [3.015, 3.69, 10.076], [0.22, 3.05, 9.74], [3.795, 5.476, 1.022], [9.77, 1.478, 0.354]], "O": [[2.35, 10.678, 5.522], [2.584, 4.309, 7.057], [5.251, 10.612, 7.293], [4.872, 4.08, 8.325], [6.19, 9.481, 0.828], [0.259, 0.157, 9.495], [1.978, 6.793, 0.055], [2.638, 10.9, 7.979], [7.609, 5.65, 2.98], [7.043, 0.992, 0.292], [0.546, 9.893, 1.023], [1.868, 6.011, 5.346], [0.31, 5.787, 7.217], [8.611, 6.783, 7.973], [9.406, 9.611, 4.212], [2.146, 9.323, 10.083], [6.655, 10.318, 5.24], [4.671, 5.912, 6.643], [4.124, 0.012, 1.092], [2.924, 4.625, 3.431], [8.065, 10.355, 7.252], [9.072, 7.952, 5.898], [4.042, 8.241, 0.793], [7.14, 2.965, 7.026], [8.637, 9.72, 0.983], [4.599, 9.772, 9.616], [2.389, 0.597, 2.976], [10.122, 5.54, 9.56], [5.759, 3.251, 10.716], [9.913, 4.555, 0.94]], "Si": [[3.095, 4.115, 1.856], [5.762, 10.758, 3.968], [0.149, 4.418, 2.12], [4.068, 8.096, 3.896], [3.28, 0.089, 4.241], [7.601, 3.981, 3.173], [4.694, 9.634, 0.32], [7.286, 10.574, 1.269], [5.05, 7.331, 5.99], [8.374, 2.969, 8.205], [4.564, 3.042, 9.608], [8.719, 0.181, 3.935], [1.905, 7.728, 5.898], [2.957, 5.408, 10.401], [10.259, 9.014, 5.512], [10.276, 1.525, 9.654], [1.627, 2.867, 10.707], [4.194, 0.029, 8.55], [3.084, 1.149, 1.582], [3.79, 5.176, 7.763], [7.217, 2.635, 0.225], [9.858, 4.132, 10.306], [9.385, 0.436, 6.863], [10.053, 2.812, 4.681], [1.942, 5.942, 3.654], [9.79, 5.664, 7.993], [1.324, 10.568, 10.64], [6.601, 9.845, 6.775], [6.454, 5.783, 4.163], [7.839, 7.188, 6.599], [1.603, 10.118, 6.949], [3.143, 7.038, 1.303], [7.94, 4.226, 6.085], [9.456, 2.172, 1.903], [1.146, 4.662, 6.312]]}}, "run_times": ["melt and quench on the learned potential PET-MAD-S 1.6 (with VASP's single points, to correct its pressure), 6 runs (96 to 101 atoms): 5,523 to 5,953 s each on 4 vCPUs (AMD EPYC).", "r²SCAN+rVV10 relaxation in VASP, 6 runs (96 to 101 atoms): 192 to 388 s each on 16 vCPUs (AMD EPYC, Intel Xeon).", "r²SCAN response to a field in VASP, 4 runs (96 to 101 atoms): 364 to 616 s each on 16 vCPUs (AMD EPYC, Intel Xeon).", "r²SCAN+rVV10 force constants in VASP, 4 runs (96 to 101 atoms): 305 to 610 s each on 16 vCPUs (AMD EPYC, Intel Xeon).", "r²SCAN+rVV10 elastic constants in VASP, 6 runs (96 to 101 atoms): 335 to 1,183 s each on 16 vCPUs (AMD EPYC, Intel Xeon).", "HSE06 levels in VASP, 4 runs (96 to 101 atoms): 78 to 109 s each on 16 vCPUs (Intel Xeon).", "r²SCAN optical spectrum in VASP, 4 runs (96 to 101 atoms): 485 to 805 s each on 16 vCPUs (AMD EPYC, Intel Xeon)."]}